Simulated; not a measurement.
{"formula": "UIBr6", "space_group": "C2/m", "property": "orbital make-up of the electronic states", "method": {"name": "r²SCAN+rVV10, with Löwdin's projections of the states", "program": "our DFT code", "known_error": "In our tests on 61 crystals, our DFT code and VASP agreed within 0.05 eV on a centre and 1 point on a share nine times in ten, but another choice of orbitals often changes a share by 10 to 60% of itself, and typically moves a centre by 0.1 eV, or by 0.3 for an early metal's d and 0.7 for a metal's p."}, "notes": ["Our DFT code projects the states on free atoms' orbitals, made orthogonal by Löwdin's method, and our own script averages over energy, so counts and shares are approximate.", "A shell's centre is the mean energy of the middle 80% of its filled states, over all its element's atoms, and its marks are the means around their 10% and 90% points. Its count includes its share of the bonds, so a formally empty shell has one too.", "Energies are from the valence-band top, and states are counted down to −12 eV, or −17 for U 6d, I 5p and Br 4p. A shell may have gaps between its marks, so its centre is a mean and needn't be a level. Weight in a distant band can pull a mark far out, and the centre too.", "In reality the 5f states of U are much changed by spin–orbit coupling and by correlation, which are left out, so their figures are only a rough guide.", "The shares of the highest filled and the lowest empty state are means over any states that are degenerate with them. Those within 0.3 eV can differ, since a flatter band nearby can outweigh that state.", "The rest of the states lies in shells that aren't named, such as most elements' outer s, or in no orbital, as between the atoms. Most metals' empty p shells aren't projected on, so their neighbours' counts and shares take in part of that weight.", "The d shell of U is wide enough to take in part of the neighbours' states, so its weight in the filled states can be too high.", "These states are calculated without spin–orbit coupling, which would split Br 4p and I 5p.", "The remaining notes are on the crystal's structure and ground state.", "A partly filled 5f shell has several states in r²SCAN, and a calculation can end in one that is up to 0.1 eV per atom above the lowest, with another gap and another ranking of the magnetic orders.", "The ground state's moments on uranium are the spins alone, without the orbital moments that spin–orbit coupling brings. The real moments on uranium, and their order, may be quite different, or they may vanish.", "r²SCAN puts the filled 5f levels of uranium too high and the empty ones too low, so the real gap may be much wider than r²SCAN's, as it was by 1.5 to 2 eV in our tests of three dioxides.", "With spin–orbit coupling a gap in r²SCAN+rVV10 is usually too narrow, so it needn't be nearer the real one than the gap without.", "r²SCAN+rVV10 can choose the wrong magnetic order, or give one to a crystal that really has none."], "caution": "The crystal's structure or ground state is in some doubt; see the notes after the results.", "structure": {"cell": {"a": 6.949, "b": 11.319, "c": 8.538, "beta": 110.48}, "sites": [["U", "2a", 0, 0, 0], ["I", "2d", 0, 0.5, 0.5], ["Br", "4i", 0.4296, 0, 0.1679], ["Br", "8j", 0.0475, 0.1632, 0.7958]], "relaxed_in": "r²SCAN+rVV10", "starting_structure": "a calculated one from the Alexandria database"}, "values": {"filled_shells": {"U 6d": {"electrons_per_atom": 2.5, "centre_eV": null, "lower_mark_eV": null, "upper_mark_eV": -1.5}, "U 5f": {"electrons_per_atom": 2.8, "centre_eV": -0.85, "lower_mark_eV": -1.8, "upper_mark_eV": 0.0}, "I 5p": {"electrons_per_atom": 4.8, "centre_eV": -1.18, "lower_mark_eV": -4.5, "upper_mark_eV": -0.2}, "Br 4p": {"electrons_per_atom": 5.1, "centre_eV": -1.81, "lower_mark_eV": -3.3, "upper_mark_eV": -0.7}}, "shares_within_0.3_eV_of_the_valence_band_top_percent": {"I 5p": 47, "U 5f": 26, "Br 4p": 26, "the rest": 1}, "shares_within_0.3_eV_of_the_conduction_band_bottom_percent": {"U 5f": 75, "Br 4p": 18, "I 5p": 4, "the rest": 2}, "shares_of_the_highest_filled_state_percent": {"U 5f": 88, "I 5p": 8, "Br 4p": 3}, "shares_of_the_lowest_empty_state_percent": {"U 5f": 70, "I 5p": 14, "Br 4p": 12, "the rest": 3}, "other_spins_edge_below_the_valence_band_top_eV": 0.11, "other_spins_edge_above_the_conduction_band_bottom_eV": 0.31, "top_and_bottom_have_opposite_spins": false}, "ground_state": {"method": "r²SCAN+rVV10", "program": "our DFT code", "energy_above_hull_meV_per_atom": 35, "magnetic_order": "ferromagnetic", "kind_of_order_is_decided_in_this_method": false}, "notes_on_the_results": {"notes": ["Part of U 6d lies far down, among the s bands, which pull its lower mark down to −14.1 eV, and can pull its centre too, which comes out at −4.28 eV, so neither is given as a value.", "The remaining notes are on the crystal's structure and ground state.", "The magnetic order is undecided, since the lowest states are too close to rank with confidence."]}, "run_times": {"this_property": ["Our DFT code, r²SCAN+rVV10 single point with density of states (8 atoms, 100 k-points, 700-point k-mesh for the density of states, spin-polarised): 31 s on 16 vCPUs (AMD EPYC)."]}}